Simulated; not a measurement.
{"formula": "Y2ScMgN", "space_group": "P4/mmm", "property": "electric field gradients and quadrupole couplings", "method": {"name": "r²SCAN", "program": "dft", "known_error": "In our tests on 74 crystals, 83 quadrupole couplings of various elements lay typically 10% from the measured ones, and within 25% four times in five, though small ones can be far off."}, "notes": ["The gradients are for atoms at rest. Vzz is the tensor's principal value of largest size. A coupling is the size of eQVzz/h, for the isotope's tabulated quadrupole moment Q (Stone, IAEA, INDC(NDS)-0833, 2021)."], "caution": "Some of these results are doubtful; see the notes after them.", "structure": {"cell": {"a": 4.956, "c": 4.394}, "sites": [["Y", "2e", 0, 0.5, 0.5], ["Sc", "1a", 0, 0, 0], ["Mg", "1c", 0.5, 0.5, 0], ["N", "1b", 0, 0, 0.5]], "relaxed_in": "r²SCAN", "starting_structure": "a calculated one from the Alexandria database"}, "values": {"sites": {"Y": {"Vzz_1e21_V_per_m2": -9.31, "asymmetry": 0.0}, "Sc": {"Vzz_1e21_V_per_m2": -9.9, "asymmetry": 0.0, "Vzz_axis": "along c (towards a neighbouring N)", "isotope": "45Sc", "quadrupole_coupling_size_MHz": 52.6, "highest_NQR_line_MHz": 11.3}, "Mg": {"Vzz_1e21_V_per_m2": 0.58, "asymmetry": 0.0, "isotope": "25Mg", "quadrupole_coupling_size_MHz": 2.81, "highest_NQR_line_MHz": 0.842}, "N": {"Vzz_1e21_V_per_m2": -1.49, "asymmetry": 0.0, "isotope": "14N", "quadrupole_coupling_size_MHz": 0.737, "highest_NQR_line_MHz": 0.553}}}, "ground_state": {"method": "r²SCAN", "program": "dft", "energy_above_hull_meV_per_atom": 61, "magnetic_order": "none"}, "notes_on_the_results": {"notes": ["At Y, Mg and N, a coarser mesh of k-points may change the gradient by up to a quarter, or by 0.04 × 10²¹ V/m² where it is small."]}, "run_times": {"this_property": ["r²SCAN single point with electric field gradients, 2 runs (5 atoms): 12 s (1,620 k-points) and 21 s (3,718 k-points) on 4 vCPUs (AMD EPYC)."]}}